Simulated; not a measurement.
{"title": "Ca in place of Ga, by its depth in GaN(000-1)-2×2 with Ga adatoms", "sort": "surface segregation", "process": "epitaxy on GaN from the vapour, or its doping, pretreatment or contamination", "equation": "Ca (deep) + Ga (shallow) → Ca (shallow) + Ga (deep)", "surface": "GaN(000-1)-2×2 with Ga adatoms: the face that ends in N, with one adatom over a hollow and one rest atom in each 2×2 unit. It is clean.", "series": [{"series": "surface segregation, as the dopant changes (its sublattice: cation sites; crystal: GaN; face: (000-1)-2×2 with metal adatoms; cover: none)", "what_changes": "the dopant", "here": "Ca"}, {"series": "surface segregation, as the face changes (dopant: Ca; its sublattice: cation sites; crystal: GaN; cover: none)", "what_changes": "the face", "here": "(000-1)-2×2 with metal adatoms"}], "method": {"slab": "The slab has 10 atomic layers, and was built at the bulk's r²SCAN+rVV10 lattice constants. Its lowest two layers are held, as is the underside's ending of H on three dangling bonds in four and NH₃ on the fourth. The top's reconstruction and cover were chosen, and weren't tested against others. The dopant was relaxed from the lattice's sites. No other form, such as an interstitial, was searched for. For this record DFT relaxed all but the 45 held atoms of the slab's 144 (CaGa₆₂N₆₃H₁₈), in a periodic cell of 11.01 by 11.01 Å at 120° (1.05 nm²) that is 27.5 Å high.", "dft": "Plane-wave PAW DFT in our DFT code, with a cutoff of 510 eV (around which the plane waves fade out), a 2×2 mesh of k-points shifted from Γ by 0.5 and 0.5 of a step, Gaussian smearing of 0.02 eV and a dipole correction. Structures were converged on r²SCAN+rVV10's own forces, to 0.03 eV/Å unless a doubt says otherwise, by our optimiser, in which a learned potential only chooses the next point. Each energy is then a single point with a search for lower electronic states, magnetic ones included. The values in HSE06-D3(BJ), rev-vdW-DF2 and RPBE are such single points on r²SCAN+rVV10's structures, and not those methods' own minima or saddles. RPBE has no dispersion term, so can put a state that dispersion binds, as it does a large adsorbed molecule, far too high.", "search": "Each slab was relaxed by DFT from the built lattice, with no search for rebuilt forms, so a lower form may exist.", "warnings": "The optimiser's points go through the program's interface for dynamics, which can warn of a trajectory's energy whenever the search jumps to an unrelated structure. A real change of electronic state at a given structure shows against its single point, and is then listed as a doubt."}, "known_errors": ["This sort of step missed our check against measurements. Against 6 measured segregation enthalpies on Si(001) and Ge(001), r²SCAN+rVV10 was off by 0.29 eV on average (53% of their mean size), and too low in 4. On the same structures the error was 0.30 eV (53%) in HSE06-D3(BJ), 0.26 eV (47%) in rev-vdW-DF2, 0.28 eV (51%) in RPBE. Of 9 differences over 0.3 eV between those cases, r²SCAN+rVV10 had the right sign in 8, and was off by 0.39 eV (72%) on average. The references are all one laboratory's, from growth that may not have reached equilibrium, and no compound was checked.", "On our structures, mostly of non-metals, VASP's single points repeated 133 of r²SCAN+rVV10's barriers to 0.008 eV on average (1% of their mean size), and 159 reaction energies to 0.012 eV (1%). A finer k-mesh moved such values by under 0.01 eV on average (under 1%), and by 0.17 eV at most.", "Segregation energies can depend more on the k-mesh than that average, where the dopant gives a carrier. A dopant can also give its carrier to the surface's own states, and its energy then needn't have levelled off by the deep reference's layer.", "Energies are electronic ones, extrapolated to no smearing, with no zero-point, thermal or entropy terms and no spin–orbit coupling. They hold for this slab and coverage, and the slab's size wasn't varied for this case."], "doubts": ["This thin slab has an unscreened field from the crystal's polarisation, which a thick film lacks. It shifts a charged dopant's energy with depth, so these values aren't a thick film's."], "values": [{"quantity": "segregation energy to an adatom's place", "definition": "The neutral slab's energy with the Ca atom there, less that with it in the sixth atomic layer, so it's negative where the shallower site is favoured. There is one Ca atom to 105 Å² of the face, so neither state is the dilute bulk's. Where a layer has several such sites, the lowest counts.", "eV": {"r²SCAN+rVV10": -4.56, "HSE06-D3(BJ)": -4.83, "rev-vdW-DF2": -4.07, "RPBE": -4.13}, "agreement": "The slab's 3 methods with dispersion agree on the sign, and span 0.76 eV, or 17% of r²SCAN+rVV10's value. RPBE, without dispersion, has the same sign as r²SCAN+rVV10."}, {"quantity": "segregation energy to the second atomic layer", "definition": "As for the value before, at this site.", "eV": {"r²SCAN+rVV10": -2.87, "HSE06-D3(BJ)": -3.26, "rev-vdW-DF2": -2.42, "RPBE": -2.47}, "agreement": "The slab's 3 methods with dispersion agree on the sign, and span 0.84 eV, or 29% of r²SCAN+rVV10's value. RPBE, without dispersion, has the same sign as r²SCAN+rVV10."}, {"quantity": "segregation energy to the fourth atomic layer", "definition": "As for the value before, at this site.", "eV": {"r²SCAN+rVV10": -0.31, "HSE06-D3(BJ)": -0.57, "rev-vdW-DF2": -0.17, "RPBE": -0.2}, "agreement": "The slab's 3 methods with dispersion agree on the sign, and span 0.40 eV, or 129% of r²SCAN+rVV10's value. RPBE, without dispersion, has the same sign as r²SCAN+rVV10."}], "states": {"about": "All of these are r²SCAN+rVV10's, unless a key names another method. An atom's number is its place in the cell, and a bonded neighbour is any atom within about 1.3 times the sum of the covalent radii, which at a saddle can be a mere contact. Atoms' moments are Hirshfeld's. A slab's gap and edges are those of the whole thin slab at its k-points, surface states and underside included, so they aren't the material's own. Those points omit Γ, so they can overstate even the slab's gap, and serve only to compare states. The dipole is the whole cell's, and is positive where its positive end is on top.", "each": [{"state": "Ca in an adatom's place", "formula": "CaGa₆₂N₆₃H₁₈", "forms_relaxed_by_dft": 1, "bonded_neighbours_Å": {"Ca143": "N10 2.28, N5 2.33, N8 2.33"}, "bader_charges_e": {"Ca143": 1.51}, "moments_muB": {"cell": 1.0, "N4": 0.69}, "gap_eV": {"r²SCAN+rVV10": 0.53, "HSE06-D3(BJ)": 1.33}, "band_edges_from_the_vacuum_eV": {"r²SCAN+rVV10": {"highest_filled": -3.83, "lowest_empty": -3.31}, "HSE06-D3(BJ)": {"highest_filled": -4.02, "lowest_empty": -2.69}}, "dipole_e_Å": 0.49, "positions_Å": "N5 1.86 3.23 19.38; N8 4.53 4.77 19.38; N10 1.85 6.32 19.35; Ca143 2.71 4.82 20.83"}, {"state": "Ca in the second atomic layer", "formula": "CaGa₆₂N₆₃H₁₈", "forms_relaxed_by_dft": 2, "bonded_neighbours_Å": {"Ca15": "N5 2.24, N3 2.25, N1 2.25, N27 2.53"}, "bader_charges_e": {"Ca15": 1.53}, "moments_muB": {"cell": 1.0, "N12": 0.69}, "gap_eV": {"r²SCAN+rVV10": 0.5, "HSE06-D3(BJ)": 1.29}, "band_edges_from_the_vacuum_eV": {"r²SCAN+rVV10": {"highest_filled": -4.66, "lowest_empty": -4.16}, "HSE06-D3(BJ)": {"highest_filled": -4.79, "lowest_empty": -3.5}}, "dipole_e_Å": 0.02, "positions_Å": "N1 2.03 -0.34 19.57; N3 -1.31 1.59 19.57; N5 2.03 3.52 19.55; Ca15 0.92 1.60 19.30; N27 0.92 1.59 16.77"}, {"state": "Ca in the fourth atomic layer", "formula": "CaGa₆₂N₆₃H₁₈", "forms_relaxed_by_dft": 2, "bonded_neighbours_Å": {"Ca41": "N31 2.20, N30 2.23, N53 2.23, N27 2.25"}, "bader_charges_e": {"Ca41": 1.44}, "moments_muB": {"cell": 1.0, "N4": 0.62, "N30": 0.14}, "gap_eV": {"r²SCAN+rVV10": 0.36, "HSE06-D3(BJ)": 1.04}, "band_edges_from_the_vacuum_eV": {"r²SCAN+rVV10": {"highest_filled": -4.68, "lowest_empty": -4.32}, "HSE06-D3(BJ)": {"highest_filled": -4.7, "lowest_empty": -3.66}}, "dipole_e_Å": 0.03, "positions_Å": "N27 0.75 1.31 17.06; N30 3.93 3.15 16.74; N31 0.79 4.96 16.73; Ca41 1.79 3.09 16.14; N53 1.84 3.18 13.91"}, {"state": "Ca in the sixth atomic layer", "formula": "CaGa₆₂N₆₃H₁₈", "forms_relaxed_by_dft": 2, "bonded_neighbours_Å": {"Ca66": "N52 2.21, N56 2.23, N53 2.23, N78 2.24, N30 2.95"}, "bader_charges_e": {"Ca66": 1.45}, "moments_muB": {"cell": 1.0, "N53": 0.19, "N56": 0.16}, "gap_eV": {"r²SCAN+rVV10": 0.04, "HSE06-D3(BJ)": 0.34}, "band_edges_from_the_vacuum_eV": {"HSE06-D3(BJ)": {"highest_filled": -4.96, "lowest_empty": -4.62}}, "dipole_e_Å": -0.07, "positions_Å": "N30 3.66 3.19 16.57; N52 4.71 1.38 14.16; N53 1.49 3.16 14.25; N56 4.77 5.04 14.24; Ca66 3.63 3.24 13.62; N78 3.67 3.18 11.38"}]}, "run_times": ["r²SCAN+rVV10 relaxation in our DFT code, with the learned potential PET-MAD choosing the steps, 7 runs (144 atoms): 733 to 2,104 s each on 16 vCPUs (AMD EPYC, Intel Xeon).", "r²SCAN+rVV10 single point in our DFT code, with a search for lower electronic states, 7 runs (144 atoms): 224 to 726 s each on 16 vCPUs (AMD EPYC, Intel Xeon, Intel Xeon 6975P-C).", "rev-vdW-DF2 single point in our DFT code, with a search for lower electronic states, 4 runs (144 atoms): 370 to 456 s each on 16 vCPUs (AMD EPYC 9755, Intel Xeon 6975P-C).", "RPBE single point in our DFT code, with a search for lower electronic states, 4 runs (144 atoms): 208 to 521 s each on 16 vCPUs (AMD EPYC, AMD EPYC 9755, Intel Xeon).", "HSE06-D3(BJ) single point in our DFT code, with a search for lower electronic states, 4 runs (144 atoms): 26 to 40 s each on one H100."]}